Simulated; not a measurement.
{"formula": "Sc4P3", "space_group": "R-3m", "property": "plasma frequency and Fermi velocity", "method": {"name": "r²SCAN", "program": "The DFT code and BoltzTraP2 26.3.1", "known_error": "In our tests on 28 metals, its plasma frequencies missed the measured ones by 13% in the median and were mostly too high, most of all in the magnets Fe and FeSn, at 1.7 and 2.6 times the measured."}, "notes": ["BoltzTraP2 interpolated the bands from 160 irreducible k-points. The sums over the Fermi surface are at 300 K, without spin–orbit coupling. The plasma frequency is Drude's, unscreened. All electrons are taken to have one mean free path λ, which isn't calculated. Correlations that make electrons heavier are left out.", "The remaining notes are on the crystal's structure and ground state.", "Another structure of this formula, one from OQMD in space group I-43d, lies 29 meV per atom below the crystal."], "values": {"plasma_frequency_eV": 2.47, "rms_fermi_velocity_1e5_m_per_s": 3.99, "resistivity_times_mean_free_path_1e-16_ohm_m2": 33.1, "lowest_plasma_frequency_eV": 1.01, "highest_plasma_frequency_eV": 2.94, "resistivity_times_mean_free_path_along_best_axis_1e-16_ohm_m2": 23.4, "resistivity_times_mean_free_path_along_worst_axis_1e-16_ohm_m2": 198}, "structure": {"cell": {"a": 3.752, "c": 34.983}, "sites": [["Sc", "6c", 0, 0, 0.1267], ["Sc", "6c", 0, 0, 0.3756], ["P", "3a", 0, 0, 0], ["P", "6c", 0, 0, 0.2455]], "relaxed_in": "r²SCAN", "starting_structure": "a calculated one from the Alexandria database"}, "ground_state": {"method": "r²SCAN", "program": "dft", "energy_above_hull_meV_per_atom": 72, "magnetic_order": "none"}, "notes_on_the_results": {"notes": ["The plasma frequency is 2.94 eV in the ab plane and 1.01 along c, with a root mean square of 2.47. On their own k-mesh, these sums have 0.30 states per eV and atom at the Fermi level.", "The resistivity times λ is 23.4 × 10⁻¹⁶ Ω m² in the ab plane and 198 along c, with a harmonic mean of 33.1."]}, "run_times": {"this_property": ["r²SCAN single point with band energies, 2 runs (7 atoms, 432 k-points): 15 s (bands at 72 k-points) and 16 s (bands at 160 k-points) on 4 vCPUs (Intel Xeon).", "r²SCAN single point with band energies (7 atoms, 432 k-points, bands at 320 k-points): 10 s on 16 vCPUs (Intel Xeon).", "BoltzTraP2, band interpolation and Boltzmann transport, 2 runs (7 atoms, 4 bands): 3 s (72 irreducible k-points) and 3 s (160 irreducible k-points) on 4 vCPUs (Intel Xeon).", "Together these used 5.1 vCPU-minutes."]}}